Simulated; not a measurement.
{"material": "amorphous Ta₀.₇Y₀.₃O₁.₆N₀.₄ on GaN", "family": "amorphous insulators on GaN and silicon carbide", "design": {"channel": "GaN", "host": "Ta", "guest": "Y", "share": 0.3, "nitrogen": 0.2}, "what": "one periodic stack of amorphous Ta₀.₇Y₀.₃O₁.₆N₀.₄ and GaN(0001), with two interfaces", "formula": "Ga120Ta25Y11H18N136O64", "method": "Quenched from the melt with the learned potential PET-MAD, and partly relaxed in r²SCAN with the channel's inner planes held. The barriers use this stack's line-up, HSE06 edges for the channel, and dielectric-dependent PBE0 edges for the vibrating glass. The channel is two mirrored halves, whose backs are capped with hydrogen and face each other across a gap.", "check_against_measurements": {"summary": "Barriers for holes were compared with 18 photoemission values from three groups, mostly of simple oxides on GaN. A change of insulator within one group's values was 0.63 eV off, against 1.03 eV for predicting no change, but among the metal oxides alone it was hardly better than predicting no change. Barriers for electrons failed the same check (1.6 eV off, no better than no change), and oxynitrides, the interface's own dipole and the other properties are unchecked.", "properties": {"barrier for holes": {"bar": "missed, with an error in a change of 0.63 eV, where 0.5 was allowed and predicting no change gives 1.03", "least_change_taken_as_resolved": "0.65 eV"}}, "failed": {"barrier for electrons": "an error in a change of 1.63 eV, against a bar of 0.50 and 1.60 for predicting no change"}}, "known_limit": "Against 12 measured cases on GaN and SiC, ten of this method's conduction edges were within about 0.8 eV, as often high as low. MgO's was about 3 eV too low, and that of an oxide of Al and Ti 1.5 eV too high. So a change in the barrier for electrons between insulators was no better than predicting none.", "caveats": ["By our own rule, a cell is partly crystallised if its cations' strongest Bragg peak is over half a perfect crystal's. Glassy ones have 0.15 to 0.4 of it, and some lie between.", "The hybrid's gaps of these glasses can miss those of real films by about 2 eV either way. Silica's is 9.9 eV against a measured 8.9 (Afanas'ev and Stesmans, 2000), and MgO's barriers on GaN are 2.3 eV for holes and 0.1 for electrons, against a measured 1.2 and 2.8 (Supardan and colleagues, 2019)."], "against_photoemission": "This very pair wasn't compared. In the check's Ta₂O₅ on GaN, the insulator's conduction edge over the channel's valence edge is 0.78 eV above one group's measured value, and the barrier for holes is 0.44 eV above one group's measured value. Nitrogen moves the valence edge, and this design may miss by another amount.", "quench_ps": 13.8, "partly_crystallised": false, "strongest_bragg_peak_of_the_cations": 0.255, "barriers_ev": {"electrons": 0.667, "holes": 0.649}, "r2scan_gap_at_one_k_point_ev": 2.174, "largest_force_left_ev_angstrom": 0.704, "structure_from_learned_potential": {"lattice_angstrom": [[9.567, 5.524, 0.0], [-9.567, 5.524, 0.0], [0.0, 0.0, 47.734]], "sites_fractional": [["Ga", 0.9847, 0.4962, 0.5881], ["Ga", 0.158, 0.8326, 0.5845], ["Ga", 0.9927, 0.9957, 0.5864], ["Ga", 0.1599, 0.3315, 0.5884], ["Ga", 0.3244, 0.6622, 0.5895], ["Ga", 0.3249, 0.1645, 0.588], ["Ga", 0.4968, 0.499, 0.5879], ["Ga", 0.6604, 0.8301, 0.5873], ["Ga", 0.4922, 0.9938, 0.5874], ["Ga", 0.6594, 0.333, 0.5865], ["Ga", 0.8304, 0.6672, 0.5865], ["Ga", 0.8272, 0.1632, 0.5889], ["N", 0.1574, 0.6619, 0.575], ["N", 0.3287, 0.0002, 0.5737], ["N", 0.1594, 0.1659, 0.5738], ["N", 0.3279, 0.497, 0.5754], ["N", 0.4922, 0.8267, 0.5743], ["N", 0.4917, 0.3304, 0.5742], ["N", 0.6623, 0.6647, 0.574], ["N", 0.8257, 0.9979, 0.5744], ["N", 0.661, 0.1643, 0.5754], ["N", 0.8246, 0.499, 0.5732], ["N", 0.9912, 0.8317, 0.572], ["N", 0.9931, 0.332, 0.5755], ["Ga", 0.1658, 0.6655, 0.5337], ["Ga", 0.3334, 0.0008, 0.5331], ["Ga", 0.1661, 0.1669, 0.5334], ["Ga", 0.3327, 0.4996, 0.534], ["Ga", 0.4989, 0.832, 0.5336], ["Ga", 0.4987, 0.3331, 0.5334], ["Ga", 0.6663, 0.6664, 0.5333], ["Ga", 0.8323, 0.9998, 0.5335], ["Ga", 0.6663, 0.1662, 0.5338], ["Ga", 0.8327, 0.5003, 0.5328], ["Ga", 0.9985, 0.8332, 0.5322], ["Ga", 0.9992, 0.333, 0.534], ["N", 0.0, 0.5, 0.52], ["N", 0.1667, 0.8333, 0.52], ["N", 0.0, 0.0, 0.52], ["N", 0.1667, 0.3333, 0.52], ["N", 0.3333, 0.6667, 0.52], ["N", 0.3333, 0.1667, 0.52], ["N", 0.5, 0.5, 0.52], ["N", 0.6667, 0.8333, 0.52], ["N", 0.5, 0.0, 0.52], ["N", 0.6667, 0.3333, 0.52], ["N", 0.8333, 0.6667, 0.52], ["N", 0.8333, 0.1667, 0.52], ["Ga", 0.0, 0.5, 0.479], ["Ga", 0.1667, 0.8333, 0.479], ["Ga", 0.0, 0.0, 0.479], ["Ga", 0.1667, 0.3333, 0.479], ["Ga", 0.3333, 0.6667, 0.479], ["Ga", 0.3333, 0.1667, 0.479], ["Ga", 0.5, 0.5, 0.479], ["Ga", 0.6667, 0.8333, 0.479], ["Ga", 0.5, 0.0, 0.479], ["Ga", 0.6667, 0.3333, 0.479], ["Ga", 0.8333, 0.6667, 0.479], ["Ga", 0.8333, 0.1667, 0.479], ["N", 0.1667, 0.6667, 0.4656], ["N", 0.3333, 1.0, 0.4656], ["N", 0.1667, 0.1667, 0.4656], ["N", 0.3333, 0.5, 0.4656], ["N", 0.5, 0.8333, 0.4656], ["N", 0.5, 0.3333, 0.4656], ["N", 0.6667, 0.6667, 0.4656], ["N", 0.8333, 1.0, 0.4656], ["N", 0.6667, 0.1667, 0.4656], ["N", 0.8333, 0.5, 0.4656], ["N", 0.0, 0.8333, 0.4656], ["N", 1.0, 0.3333, 0.4656], ["Ga", 0.1667, 0.6667, 0.4246], ["Ga", 0.3333, 1.0, 0.4246], ["Ga", 0.1667, 0.1667, 0.4246], ["Ga", 0.3333, 0.5, 0.4246], ["Ga", 0.5, 0.8333, 0.4246], ["Ga", 0.5, 0.3333, 0.4246], ["Ga", 0.6667, 0.6667, 0.4246], ["Ga", 0.8333, 1.0, 0.4246], ["Ga", 0.6667, 0.1667, 0.4246], ["Ga", 0.8333, 0.5, 0.4246], ["Ga", 0.0, 0.8333, 0.4246], ["Ga", 1.0, 0.3333, 0.4246], ["N", 0.0, 0.5, 0.4112], ["N", 0.1667, 0.8333, 0.4112], ["N", 0.0, 0.0, 0.4112], ["N", 0.1667, 0.3333, 0.4112], ["N", 0.3333, 0.6667, 0.4112], ["N", 0.3333, 0.1667, 0.4112], ["N", 0.5, 0.5, 0.4112], ["N", 0.6667, 0.8333, 0.4112], ["N", 0.5, 0.0, 0.4112], ["N", 0.6667, 0.3333, 0.4112], ["N", 0.8333, 0.6667, 0.4112], ["N", 0.8333, 0.1667, 0.4112], ["Ga", 0.0, 0.5, 0.3702], ["Ga", 0.1667, 0.8333, 0.3702], ["Ga", 0.0, 0.0, 0.3702], ["Ga", 0.1667, 0.3333, 0.3702], ["Ga", 0.3333, 0.6667, 0.3702], ["Ga", 0.3333, 0.1667, 0.3702], ["Ga", 0.5, 0.5, 0.3702], ["Ga", 0.6667, 0.8333, 0.3702], ["Ga", 0.5, 0.0, 0.3702], ["Ga", 0.6667, 0.3333, 0.3702], ["Ga", 0.8333, 0.6667, 0.3702], ["Ga", 0.8333, 0.1667, 0.3702], ["N", 0.1667, 0.6667, 0.3567], ["N", 0.3333, 1.0, 0.3567], ["N", 0.1667, 0.1667, 0.3567], ["N", 0.3333, 0.5, 0.3567], ["N", 0.5, 0.8333, 0.3567], ["N", 0.5, 0.3333, 0.3567], ["N", 0.6667, 0.6667, 0.3567], ["N", 0.8333, 1.0, 0.3567], ["N", 0.6667, 0.1667, 0.3567], ["N", 0.8333, 0.5, 0.3567], ["N", 0.0, 0.8333, 0.3567], ["N", 1.0, 0.3333, 0.3567], ["H", 0.3333, 1.0, 0.3354], ["H", 0.1667, 0.1667, 0.3354], ["H", 0.3333, 0.5, 0.3354], ["H", 0.5, 0.8333, 0.3354], ["H", 0.6667, 0.6667, 0.3354], ["H", 0.6667, 0.1667, 0.3354], ["H", 0.8333, 0.5, 0.3354], ["H", 0.0, 0.8333, 0.3354], ["H", 1.0, 0.3333, 0.3354], ["Ga", 0.0064, 0.5025, 0.9999], ["Ga", 0.1735, 0.8388, 0.9999], ["Ga", 0.0018, 0.001, 0.9969], ["Ga", 0.1732, 0.3359, 0.9979], ["Ga", 0.3392, 0.6698, 0.0029], ["Ga", 0.3385, 0.1695, 0.0074], ["Ga", 0.5122, 0.5078, 0.0038], ["Ga", 0.6715, 0.837, 0.9998], ["Ga", 0.5071, 0.0049, 0.9999], ["Ga", 0.6748, 0.336, 0.9976], ["Ga", 0.8472, 0.6712, 0.999], ["Ga", 0.837, 0.1703, 0.9988], ["N", 0.1722, 0.6711, 0.0138], ["N", 0.3377, 0.0029, 0.0144], ["N", 0.1689, 0.1681, 0.0125], ["N", 0.3379, 0.4994, 0.0141], ["N", 0.5061, 0.8365, 0.0142], ["N", 0.5065, 0.3364, 0.0138], ["N", 0.6805, 0.6746, 0.0138], ["N", 0.8392, 0.0033, 0.0131], ["N", 0.6717, 0.1716, 0.0133], ["N", 0.8398, 0.5015, 0.0134], ["N", 0.0079, 0.8412, 0.013], ["N", 0.008, 0.336, 0.0123], ["Ga", 0.1666, 0.6669, 0.0545], ["Ga", 0.3337, 0.9981, 0.0553], ["Ga", 0.1643, 0.1663, 0.0545], ["Ga", 0.3328, 0.4991, 0.0548], ["Ga", 0.5017, 0.8342, 0.0547], ["Ga", 0.503, 0.3348, 0.0553], ["Ga", 0.6703, 0.6697, 0.0546], ["Ga", 0.8343, 0.0006, 0.0537], ["Ga", 0.6678, 0.1677, 0.0539], ["Ga", 0.8341, 0.5002, 0.0539], ["Ga", 0.0007, 0.8348, 0.0538], ["Ga", 0.0006, 0.3335, 0.0537], ["N", 0.0, 0.5, 0.0678], ["N", 0.1667, 0.8333, 0.0678], ["N", 0.0, 0.0, 0.0678], ["N", 0.1667, 0.3333, 0.0678], ["N", 0.3333, 0.6667, 0.0678], ["N", 0.3333, 0.1667, 0.0678], ["N", 0.5, 0.5, 0.0678], ["N", 0.6667, 0.8333, 0.0678], ["N", 0.5, 0.0, 0.0678], ["N", 0.6667, 0.3333, 0.0678], ["N", 0.8333, 0.6667, 0.0678], ["N", 0.8333, 0.1667, 0.0678], ["Ga", 0.0, 0.5, 0.1088], ["Ga", 0.1667, 0.8333, 0.1088], ["Ga", 0.0, 0.0, 0.1088], ["Ga", 0.1667, 0.3333, 0.1088], ["Ga", 0.3333, 0.6667, 0.1088], ["Ga", 0.3333, 0.1667, 0.1088], ["Ga", 0.5, 0.5, 0.1088], ["Ga", 0.6667, 0.8333, 0.1088], ["Ga", 0.5, 0.0, 0.1088], ["Ga", 0.6667, 0.3333, 0.1088], ["Ga", 0.8333, 0.6667, 0.1088], ["Ga", 0.8333, 0.1667, 0.1088], ["N", 0.1667, 0.6667, 0.1222], ["N", 0.3333, 1.0, 0.1222], ["N", 0.1667, 0.1667, 0.1222], ["N", 0.3333, 0.5, 0.1222], ["N", 0.5, 0.8333, 0.1222], ["N", 0.5, 0.3333, 0.1222], ["N", 0.6667, 0.6667, 0.1222], ["N", 0.8333, 1.0, 0.1222], ["N", 0.6667, 0.1667, 0.1222], ["N", 0.8333, 0.5, 0.1222], ["N", 0.0, 0.8333, 0.1222], ["N", 1.0, 0.3333, 0.1222], ["Ga", 0.1667, 0.6667, 0.1632], ["Ga", 0.3333, 1.0, 0.1632], ["Ga", 0.1667, 0.1667, 0.1632], ["Ga", 0.3333, 0.5, 0.1632], ["Ga", 0.5, 0.8333, 0.1632], ["Ga", 0.5, 0.3333, 0.1632], ["Ga", 0.6667, 0.6667, 0.1632], ["Ga", 0.8333, 1.0, 0.1632], ["Ga", 0.6667, 0.1667, 0.1632], ["Ga", 0.8333, 0.5, 0.1632], ["Ga", 0.0, 0.8333, 0.1632], ["Ga", 1.0, 0.3333, 0.1632], ["N", 0.0, 0.5, 0.1766], ["N", 0.1667, 0.8333, 0.1766], ["N", 0.0, 0.0, 0.1766], ["N", 0.1667, 0.3333, 0.1766], ["N", 0.3333, 0.6667, 0.1766], ["N", 0.3333, 0.1667, 0.1766], ["N", 0.5, 0.5, 0.1766], ["N", 0.6667, 0.8333, 0.1766], ["N", 0.5, 0.0, 0.1766], ["N", 0.6667, 0.3333, 0.1766], ["N", 0.8333, 0.6667, 0.1766], ["N", 0.8333, 0.1667, 0.1766], ["Ga", 0.0, 0.5, 0.2176], ["Ga", 0.1667, 0.8333, 0.2176], ["Ga", 0.0, 0.0, 0.2176], ["Ga", 0.1667, 0.3333, 0.2176], ["Ga", 0.3333, 0.6667, 0.2176], ["Ga", 0.3333, 0.1667, 0.2176], ["Ga", 0.5, 0.5, 0.2176], ["Ga", 0.6667, 0.8333, 0.2176], ["Ga", 0.5, 0.0, 0.2176], ["Ga", 0.6667, 0.3333, 0.2176], ["Ga", 0.8333, 0.6667, 0.2176], ["Ga", 0.8333, 0.1667, 0.2176], ["N", 0.1667, 0.6667, 0.231], ["N", 0.3333, 1.0, 0.231], ["N", 0.1667, 0.1667, 0.231], ["N", 0.3333, 0.5, 0.231], ["N", 0.5, 0.8333, 0.231], ["N", 0.5, 0.3333, 0.231], ["N", 0.6667, 0.6667, 0.231], ["N", 0.8333, 1.0, 0.231], ["N", 0.6667, 0.1667, 0.231], ["N", 0.8333, 0.5, 0.231], ["N", 0.0, 0.8333, 0.231], ["N", 1.0, 0.3333, 0.231], ["H", 0.3333, 1.0, 0.2524], ["H", 0.1667, 0.1667, 0.2524], ["H", 0.3333, 0.5, 0.2524], ["H", 0.5, 0.8333, 0.2524], ["H", 0.6667, 0.6667, 0.2524], ["H", 0.6667, 0.1667, 0.2524], ["H", 0.8333, 0.5, 0.2524], ["H", 0.0, 0.8333, 0.2524], ["H", 1.0, 0.3333, 0.2524], ["Ta", 0.8318, 0.1463, 0.6664], ["O", 0.6577, 0.9927, 0.6742], ["O", 0.1845, 0.9792, 0.7487], ["O", 0.4589, 0.1005, 0.7317], ["Ta", 0.0622, 0.6733, 0.9394], ["O", 0.5367, 0.3361, 0.7575], ["Y", 0.9897, 0.2464, 0.8685], ["Ta", 0.0586, 0.7747, 0.7586], ["Ta", 0.1402, 0.7265, 0.8305], ["O", 0.8928, 0.3403, 0.6719], ["O", 0.256, 0.1648, 0.9099], ["O", 0.2196, 0.5433, 0.6946], ["O", 0.8219, 0.1505, 0.628], ["O", 0.5428, 0.6738, 0.6743], ["O", 0.4094, 0.6648, 0.8587], ["N", 0.9347, 0.6583, 0.8361], ["Y", 0.4586, 0.3381, 0.6583], ["O", 0.2835, 0.2441, 0.7359], ["O", 0.1419, 0.2534, 0.8355], ["O", 0.4767, 0.9875, 0.9634], ["O", 0.1701, 0.8319, 0.9613], ["O", 0.8508, 0.1968, 0.829], ["O", 0.1429, 0.3142, 0.6283], ["N", 0.668, 0.5066, 0.6728], ["O", 0.9033, 0.8051, 0.7846], ["O", 0.1143, 0.5732, 0.8568], ["Ta", 0.8622, 0.1898, 0.7459], ["O", 0.9375, 0.7908, 0.7282], ["Y", 0.1001, 0.0643, 0.7113], ["O", 0.7706, 0.469, 0.7259], ["O", 0.4591, 0.421, 0.9197], ["O", 0.149, 0.8, 0.7928], ["O", 0.1717, 0.4063, 0.8925], ["Y", 0.4731, 0.8061, 0.6545], ["Ta", 0.517, 0.7247, 0.8235], ["O", 0.9316, 0.5819, 0.7681], ["Ta", 0.7995, 0.6751, 0.8144], ["O", 0.6747, 0.7064, 0.8371], ["Y", 0.3172, 0.9833, 0.6498], ["O", 0.3371, 0.7548, 0.8164], ["O", 0.4015, 0.2779, 0.8565], ["Ta", 0.7119, 0.1119, 0.804], ["N", 0.7699, 0.2664, 0.7741], ["Ta", 0.0063, 0.7744, 0.6536], ["N", 0.827, 0.2894, 0.8842], ["O", 0.914, 0.6138, 0.9114], ["O", 0.4103, 0.9264, 0.6852], ["Ta", 0.7444, 0.4236, 0.7657], ["O", 0.9685, 0.1263, 0.9079], ["O", 0.5365, 0.5439, 0.9652], ["Ta", 0.7721, 0.6249, 0.708], ["Ta", 0.1373, 0.1537, 0.6449], ["Ta", 0.4348, 0.952, 0.8321], ["N", 0.2124, 0.6999, 0.9123], ["Ta", 0.2572, 0.5962, 0.8857], ["O", 0.6493, 0.8069, 0.6262], ["Ta", 0.1196, 0.1714, 0.9329], ["O", 0.6571, 0.3548, 0.6249], ["O", 0.4624, 0.9575, 0.6247], ["N", 0.003, 0.024, 0.9567], ["N", 0.6487, 0.6468, 0.7305], ["O", 0.0331, 0.5245, 0.9613], ["Ta", 0.3593, 0.1617, 0.756], ["O", 0.1267, 0.8553, 0.6212], ["Ta", 0.3785, 0.5127, 0.9448], ["Ta", 0.1792, 0.5478, 0.7312], ["O", 0.0249, 0.3701, 0.7393], ["Ta", 0.5621, 0.0913, 0.7003], ["O", 0.5894, 0.7242, 0.7854], ["O", 0.7635, 0.0283, 0.775], ["O", 0.3023, 0.6409, 0.6277], ["O", 0.88, 0.6724, 0.9612], ["N", 0.5902, 0.2278, 0.6737], ["Y", 0.8661, 0.5019, 0.8737], ["O", 0.3549, 0.6527, 0.9643], ["N", 0.8301, 0.1599, 0.96], ["O", 0.3987, 0.4895, 0.8115], ["O", 0.9266, 0.5928, 0.674], ["O", 0.1593, 0.7082, 0.7365], ["N", 0.2105, 0.3407, 0.9569], ["O", 0.5092, 0.1681, 0.912], ["O", 0.9365, 0.0655, 0.737], ["Y", 0.1161, 0.5365, 0.6548], ["O", 0.6703, 0.8516, 0.9606], ["Y", 0.4476, 0.8402, 0.9354], ["O", 0.5132, 0.0901, 0.8042], ["Ta", 0.453, 0.2864, 0.8955], ["O", 0.6687, 0.3609, 0.9608], ["N", 0.7546, 0.1548, 0.7148], ["Ta", 0.3174, 0.307, 0.8249], ["O", 0.4151, 0.63, 0.9131], ["O", 0.9803, 0.1201, 0.6759], ["N", 0.305, 0.1681, 0.6275], ["O", 0.9403, 0.4855, 0.6261], ["O", 0.3228, 0.5576, 0.7509], ["Ta", 0.6532, 0.1401, 0.8951], ["Ta", 0.6678, 0.671, 0.6498], ["O", 0.8415, 0.6858, 0.6259], ["Y", 0.7785, 0.8478, 0.755], ["N", 0.6861, 0.5056, 0.7956], ["Ta", 0.806, 0.0136, 0.9398], ["O", 0.838, 0.7753, 0.675], ["O", 0.5466, 0.0681, 0.862], ["O", 0.5239, 0.513, 0.6267], ["N", 0.6027, 0.9221, 0.8245], ["O", 0.1678, 0.7537, 0.662], ["N", 0.2494, 0.8945, 0.8478], ["N", 0.6625, 0.9894, 0.9111], ["O", 0.646, 0.4209, 0.888], ["Ta", 0.7721, 0.415, 0.6567], ["O", 0.9917, 0.0031, 0.6249], ["Y", 0.4913, 0.5192, 0.7647], ["Y", 0.7025, 0.5236, 0.9363], ["O", 0.1119, 0.9586, 0.671], ["O", 0.3137, 0.1974, 0.7945], ["O", 0.2522, 0.2289, 0.6789]]}, "structure_after_r2scan": {"lattice_angstrom": [[9.567, 5.524, 0.0], [-9.567, 5.524, 0.0], [0.0, 0.0, 47.734]], "sites_fractional": [["Ga", 0.9881, 0.4959, 0.5888], ["Ga", 0.1599, 0.8322, 0.5852], ["Ga", 0.9954, 0.9962, 0.5873], ["Ga", 0.1622, 0.3301, 0.5891], ["Ga", 0.3262, 0.6615, 0.5901], ["Ga", 0.3273, 0.1638, 0.5888], ["Ga", 0.4994, 0.4983, 0.5886], ["Ga", 0.6633, 0.8289, 0.5876], ["Ga", 0.495, 0.9938, 0.5877], ["Ga", 0.6621, 0.3325, 0.5871], ["Ga", 0.8331, 0.6668, 0.5872], ["Ga", 0.8295, 0.1629, 0.59], ["N", 0.1599, 0.6619, 0.5753], ["N", 0.3307, 0.9993, 0.5741], ["N", 0.1619, 0.1653, 0.5742], ["N", 0.3303, 0.4964, 0.5759], ["N", 0.4948, 0.826, 0.5747], ["N", 0.4945, 0.3302, 0.5746], ["N", 0.6648, 0.6636, 0.5743], ["N", 0.8283, 0.998, 0.575], ["N", 0.6641, 0.1643, 0.5757], ["N", 0.8275, 0.4988, 0.5737], ["N", 0.9936, 0.832, 0.5726], ["N", 0.9954, 0.3311, 0.576], ["Ga", 0.1661, 0.6655, 0.5339], ["Ga", 0.3336, 0.0008, 0.5334], ["Ga", 0.1664, 0.1668, 0.5336], ["Ga", 0.333, 0.4995, 0.5343], ["Ga", 0.499, 0.8318, 0.5338], ["Ga", 0.4989, 0.333, 0.5337], ["Ga", 0.6665, 0.6662, 0.5335], ["Ga", 0.8327, 0.0, 0.5338], ["Ga", 0.6667, 0.1662, 0.5341], ["Ga", 0.8329, 0.5003, 0.5332], ["Ga", 0.9987, 0.8333, 0.5326], ["Ga", 0.9994, 0.3329, 0.5343], ["N", 0.0, 0.5, 0.52], ["N", 0.1667, 0.8333, 0.52], ["N", 0.0, 0.0, 0.52], ["N", 0.1667, 0.3333, 0.52], ["N", 0.3333, 0.6667, 0.52], ["N", 0.3333, 0.1667, 0.52], ["N", 0.5, 0.5, 0.52], ["N", 0.6667, 0.8333, 0.52], ["N", 0.5, 0.0, 0.52], ["N", 0.6667, 0.3333, 0.52], ["N", 0.8333, 0.6667, 0.52], ["N", 0.8333, 0.1667, 0.52], ["Ga", 0.0, 0.5, 0.479], ["Ga", 0.1667, 0.8333, 0.479], ["Ga", 0.0, 0.0, 0.479], ["Ga", 0.1667, 0.3333, 0.479], ["Ga", 0.3333, 0.6667, 0.479], ["Ga", 0.3333, 0.1667, 0.479], ["Ga", 0.5, 0.5, 0.479], ["Ga", 0.6667, 0.8333, 0.479], ["Ga", 0.5, 0.0, 0.479], ["Ga", 0.6667, 0.3333, 0.479], ["Ga", 0.8333, 0.6667, 0.479], ["Ga", 0.8333, 0.1667, 0.479], ["N", 0.1667, 0.6667, 0.4656], ["N", 0.3333, 1.0, 0.4656], ["N", 0.1667, 0.1667, 0.4656], ["N", 0.3333, 0.5, 0.4656], ["N", 0.5, 0.8333, 0.4656], ["N", 0.5, 0.3333, 0.4656], ["N", 0.6667, 0.6667, 0.4656], ["N", 0.8333, 1.0, 0.4656], ["N", 0.6667, 0.1667, 0.4656], ["N", 0.8333, 0.5, 0.4656], ["N", 0.0, 0.8333, 0.4656], ["N", 1.0, 0.3333, 0.4656], ["Ga", 0.1667, 0.6667, 0.4246], ["Ga", 0.3333, 1.0, 0.4246], ["Ga", 0.1667, 0.1667, 0.4246], ["Ga", 0.3333, 0.5, 0.4246], ["Ga", 0.5, 0.8333, 0.4246], ["Ga", 0.5, 0.3333, 0.4246], ["Ga", 0.6667, 0.6667, 0.4246], ["Ga", 0.8333, 1.0, 0.4246], ["Ga", 0.6667, 0.1667, 0.4246], ["Ga", 0.8333, 0.5, 0.4246], ["Ga", 0.0, 0.8333, 0.4246], ["Ga", 1.0, 0.3333, 0.4246], ["N", 0.0, 0.5, 0.4112], ["N", 0.1667, 0.8333, 0.4112], ["N", 0.0, 0.0, 0.4112], ["N", 0.1667, 0.3333, 0.4112], ["N", 0.3333, 0.6667, 0.4112], ["N", 0.3333, 0.1667, 0.4112], ["N", 0.5, 0.5, 0.4112], ["N", 0.6667, 0.8333, 0.4112], ["N", 0.5, 0.0, 0.4112], ["N", 0.6667, 0.3333, 0.4112], ["N", 0.8333, 0.6667, 0.4112], ["N", 0.8333, 0.1667, 0.4112], ["Ga", 0.0, 0.5, 0.3702], ["Ga", 0.1667, 0.8333, 0.3702], ["Ga", 0.0, 0.0, 0.3702], ["Ga", 0.1667, 0.3333, 0.3702], ["Ga", 0.3333, 0.6667, 0.3702], ["Ga", 0.3333, 0.1667, 0.3702], ["Ga", 0.5, 0.5, 0.3702], ["Ga", 0.6667, 0.8333, 0.3702], ["Ga", 0.5, 0.0, 0.3702], ["Ga", 0.6667, 0.3333, 0.3702], ["Ga", 0.8333, 0.6667, 0.3702], ["Ga", 0.8333, 0.1667, 0.3702], ["N", 0.1667, 0.6667, 0.3567], ["N", 0.3333, 1.0, 0.3567], ["N", 0.1667, 0.1667, 0.3567], ["N", 0.3333, 0.5, 0.3567], ["N", 0.5, 0.8333, 0.3567], ["N", 0.5, 0.3333, 0.3567], ["N", 0.6667, 0.6667, 0.3567], ["N", 0.8333, 1.0, 0.3567], ["N", 0.6667, 0.1667, 0.3567], ["N", 0.8333, 0.5, 0.3567], ["N", 0.0, 0.8333, 0.3567], ["N", 1.0, 0.3333, 0.3567], ["H", 0.3333, 1.0, 0.3354], ["H", 0.1667, 0.1667, 0.3354], ["H", 0.3333, 0.5, 0.3354], ["H", 0.5, 0.8333, 0.3354], ["H", 0.6667, 0.6667, 0.3354], ["H", 0.6667, 0.1667, 0.3354], ["H", 0.8333, 0.5, 0.3354], ["H", 0.0, 0.8333, 0.3354], ["H", 1.0, 0.3333, 0.3354], ["Ga", 0.0066, 0.5004, 0.0006], ["Ga", 0.1731, 0.8352, 0.9984], ["Ga", 0.008, 0.0022, 0.9991], ["Ga", 0.1762, 0.3376, 0.9988], ["Ga", 0.3419, 0.6713, 0.0008], ["Ga", 0.3389, 0.1696, 0.0065], ["Ga", 0.5121, 0.5076, 0.0027], ["Ga", 0.6765, 0.8374, 0.9981], ["Ga", 0.5142, 0.0033, 0.9995], ["Ga", 0.6743, 0.3338, 0.9989], ["Ga", 0.8457, 0.6689, 0.9985], ["Ga", 0.845, 0.1704, 0.997], ["N", 0.1741, 0.6705, 0.0132], ["N", 0.3416, 0.0018, 0.0121], ["N", 0.1736, 0.1716, 0.0144], ["N", 0.341, 0.5032, 0.0139], ["N", 0.5095, 0.8347, 0.0136], ["N", 0.5069, 0.3366, 0.014], ["N", 0.6814, 0.6743, 0.0131], ["N", 0.8412, 0.0028, 0.0128], ["N", 0.6785, 0.1705, 0.0129], ["N", 0.8399, 0.5008, 0.0135], ["N", 0.0095, 0.8366, 0.0128], ["N", 0.0093, 0.3355, 0.0129], ["Ga", 0.1674, 0.667, 0.0541], ["Ga", 0.334, 0.9979, 0.0544], ["Ga", 0.1656, 0.1674, 0.055], ["Ga", 0.3333, 0.5001, 0.0545], ["Ga", 0.5019, 0.8333, 0.0541], ["Ga", 0.5025, 0.335, 0.0552], ["Ga", 0.6703, 0.6698, 0.0541], ["Ga", 0.8338, 0.0006, 0.0535], ["Ga", 0.6692, 0.1675, 0.0536], ["Ga", 0.8341, 0.5005, 0.054], ["Ga", 0.0008, 0.8336, 0.0537], ["Ga", 0.0004, 0.3329, 0.0538], ["N", 0.0, 0.5, 0.0678], ["N", 0.1667, 0.8333, 0.0678], ["N", 0.0, 0.0, 0.0678], ["N", 0.1667, 0.3333, 0.0678], ["N", 0.3333, 0.6667, 0.0678], ["N", 0.3333, 0.1667, 0.0678], ["N", 0.5, 0.5, 0.0678], ["N", 0.6667, 0.8333, 0.0678], ["N", 0.5, 0.0, 0.0678], ["N", 0.6667, 0.3333, 0.0678], ["N", 0.8333, 0.6667, 0.0678], ["N", 0.8333, 0.1667, 0.0678], ["Ga", 0.0, 0.5, 0.1088], ["Ga", 0.1667, 0.8333, 0.1088], ["Ga", 0.0, 0.0, 0.1088], ["Ga", 0.1667, 0.3333, 0.1088], ["Ga", 0.3333, 0.6667, 0.1088], ["Ga", 0.3333, 0.1667, 0.1088], ["Ga", 0.5, 0.5, 0.1088], ["Ga", 0.6667, 0.8333, 0.1088], ["Ga", 0.5, 0.0, 0.1088], ["Ga", 0.6667, 0.3333, 0.1088], ["Ga", 0.8333, 0.6667, 0.1088], ["Ga", 0.8333, 0.1667, 0.1088], ["N", 0.1667, 0.6667, 0.1222], ["N", 0.3333, 1.0, 0.1222], ["N", 0.1667, 0.1667, 0.1222], ["N", 0.3333, 0.5, 0.1222], ["N", 0.5, 0.8333, 0.1222], ["N", 0.5, 0.3333, 0.1222], ["N", 0.6667, 0.6667, 0.1222], ["N", 0.8333, 1.0, 0.1222], ["N", 0.6667, 0.1667, 0.1222], ["N", 0.8333, 0.5, 0.1222], ["N", 0.0, 0.8333, 0.1222], ["N", 1.0, 0.3333, 0.1222], ["Ga", 0.1667, 0.6667, 0.1632], ["Ga", 0.3333, 1.0, 0.1632], ["Ga", 0.1667, 0.1667, 0.1632], ["Ga", 0.3333, 0.5, 0.1632], ["Ga", 0.5, 0.8333, 0.1632], ["Ga", 0.5, 0.3333, 0.1632], ["Ga", 0.6667, 0.6667, 0.1632], ["Ga", 0.8333, 1.0, 0.1632], ["Ga", 0.6667, 0.1667, 0.1632], ["Ga", 0.8333, 0.5, 0.1632], ["Ga", 0.0, 0.8333, 0.1632], ["Ga", 1.0, 0.3333, 0.1632], ["N", 0.0, 0.5, 0.1766], ["N", 0.1667, 0.8333, 0.1766], ["N", 0.0, 0.0, 0.1766], ["N", 0.1667, 0.3333, 0.1766], ["N", 0.3333, 0.6667, 0.1766], ["N", 0.3333, 0.1667, 0.1766], ["N", 0.5, 0.5, 0.1766], ["N", 0.6667, 0.8333, 0.1766], ["N", 0.5, 0.0, 0.1766], ["N", 0.6667, 0.3333, 0.1766], ["N", 0.8333, 0.6667, 0.1766], ["N", 0.8333, 0.1667, 0.1766], ["Ga", 0.0, 0.5, 0.2176], ["Ga", 0.1667, 0.8333, 0.2176], ["Ga", 0.0, 0.0, 0.2176], ["Ga", 0.1667, 0.3333, 0.2176], ["Ga", 0.3333, 0.6667, 0.2176], ["Ga", 0.3333, 0.1667, 0.2176], ["Ga", 0.5, 0.5, 0.2176], ["Ga", 0.6667, 0.8333, 0.2176], ["Ga", 0.5, 0.0, 0.2176], ["Ga", 0.6667, 0.3333, 0.2176], ["Ga", 0.8333, 0.6667, 0.2176], ["Ga", 0.8333, 0.1667, 0.2176], ["N", 0.1667, 0.6667, 0.231], ["N", 0.3333, 1.0, 0.231], ["N", 0.1667, 0.1667, 0.231], ["N", 0.3333, 0.5, 0.231], ["N", 0.5, 0.8333, 0.231], ["N", 0.5, 0.3333, 0.231], ["N", 0.6667, 0.6667, 0.231], ["N", 0.8333, 1.0, 0.231], ["N", 0.6667, 0.1667, 0.231], ["N", 0.8333, 0.5, 0.231], ["N", 0.0, 0.8333, 0.231], ["N", 1.0, 0.3333, 0.231], ["H", 0.3333, 1.0, 0.2524], ["H", 0.1667, 0.1667, 0.2524], ["H", 0.3333, 0.5, 0.2524], ["H", 0.5, 0.8333, 0.2524], ["H", 0.6667, 0.6667, 0.2524], ["H", 0.6667, 0.1667, 0.2524], ["H", 0.8333, 0.5, 0.2524], ["H", 0.0, 0.8333, 0.2524], ["H", 1.0, 0.3333, 0.2524], ["Ta", 0.8431, 0.1486, 0.668], ["O", 0.6703, 0.9899, 0.676], ["O", 0.1974, 0.9699, 0.749], ["O", 0.4731, 0.0858, 0.7329], ["Ta", 0.0314, 0.6492, 0.9393], ["O", 0.5536, 0.3176, 0.7601], ["Y", 0.948, 0.1888, 0.8683], ["Ta", 0.0602, 0.772, 0.7612], ["Ta", 0.1139, 0.7162, 0.8312], ["O", 0.9046, 0.3433, 0.6725], ["O", 0.1849, 0.1721, 0.9081], ["O", 0.2131, 0.5366, 0.6976], ["O", 0.8284, 0.1506, 0.6293], ["O", 0.5511, 0.6746, 0.6749], ["O", 0.3661, 0.6279, 0.8561], ["N", 0.9106, 0.6617, 0.8378], ["Y", 0.4678, 0.3336, 0.6591], ["O", 0.3077, 0.2351, 0.7414], ["O", 0.1181, 0.2313, 0.8356], ["O", 0.5291, 0.9899, 0.962], ["O", 0.1762, 0.8184, 0.9591], ["O", 0.825, 0.1296, 0.8274], ["O", 0.1497, 0.3099, 0.6289], ["N", 0.6754, 0.503, 0.6738], ["O", 0.8941, 0.7917, 0.7849], ["O", 0.0784, 0.5572, 0.856], ["Ta", 0.868, 0.1818, 0.7473], ["O", 0.9406, 0.7804, 0.7301], ["Y", 0.1254, 0.0759, 0.7149], ["O", 0.7905, 0.4691, 0.7287], ["O", 0.4383, 0.3919, 0.9219], ["O", 0.1448, 0.8295, 0.7962], ["O", 0.107, 0.3764, 0.8915], ["Y", 0.4872, 0.8095, 0.654], ["Ta", 0.49, 0.6891, 0.8243], ["O", 0.9457, 0.5767, 0.774], ["Ta", 0.7735, 0.6673, 0.8144], ["O", 0.6404, 0.6798, 0.8409], ["Y", 0.3216, 0.9784, 0.6508], ["O", 0.2902, 0.7256, 0.8136], ["O", 0.3763, 0.2758, 0.8595], ["Ta", 0.689, 0.0808, 0.8021], ["N", 0.7754, 0.2551, 0.777], ["Ta", 0.0113, 0.7755, 0.6549], ["N", 0.7999, 0.263, 0.8752], ["O", 0.8785, 0.5692, 0.9118], ["O", 0.4228, 0.926, 0.6845], ["Ta", 0.7593, 0.4188, 0.7685], ["O", 0.8896, 0.0589, 0.9103], ["O", 0.5299, 0.5406, 0.9642], ["Ta", 0.7791, 0.6148, 0.7093], ["Ta", 0.1442, 0.1519, 0.6465], ["Ta", 0.3984, 0.9263, 0.8247], ["N", 0.1747, 0.6744, 0.9112], ["Ta", 0.2169, 0.5651, 0.8849], ["O", 0.6569, 0.8032, 0.6264], ["Ta", 0.052, 0.1697, 0.9389], ["O", 0.6631, 0.3524, 0.6255], ["O", 0.4712, 0.9612, 0.6252], ["N", 0.0483, 0.0393, 0.9613], ["N", 0.6506, 0.6276, 0.7316], ["O", 0.0183, 0.5099, 0.9617], ["Ta", 0.3806, 0.1396, 0.761], ["O", 0.1323, 0.8511, 0.6222], ["Ta", 0.3653, 0.5118, 0.9446], ["Ta", 0.1859, 0.5413, 0.7349], ["O", 0.0341, 0.3622, 0.7441], ["Ta", 0.5758, 0.0872, 0.7007], ["O", 0.6036, 0.7, 0.7884], ["O", 0.7395, 0.0052, 0.772], ["O", 0.3079, 0.6437, 0.6286], ["O", 0.8692, 0.6576, 0.9604], ["N", 0.6063, 0.2293, 0.6753], ["Y", 0.8502, 0.4827, 0.8712], ["O", 0.3537, 0.6621, 0.962], ["N", 0.8709, 0.1702, 0.9574], ["O", 0.3806, 0.4745, 0.8106], ["O", 0.9331, 0.5913, 0.6746], ["O", 0.1666, 0.7005, 0.7424], ["N", 0.1991, 0.3497, 0.9585], ["O", 0.3989, 0.0854, 0.9086], ["O", 0.9493, 0.0627, 0.7402], ["Y", 0.123, 0.5407, 0.6569], ["O", 0.6884, 0.8554, 0.9588], ["Y", 0.3777, 0.8794, 0.9307], ["O", 0.4764, 0.0582, 0.7937], ["Ta", 0.3714, 0.2343, 0.8989], ["O", 0.6515, 0.3349, 0.962], ["N", 0.7732, 0.1594, 0.7147], ["Ta", 0.2966, 0.2923, 0.8259], ["O", 0.3732, 0.5894, 0.9095], ["O", 0.9934, 0.1259, 0.6776], ["N", 0.3114, 0.1651, 0.6287], ["O", 0.9498, 0.4868, 0.6269], ["O", 0.3362, 0.5516, 0.7519], ["Ta", 0.6126, 0.1553, 0.8854], ["Ta", 0.6739, 0.667, 0.6507], ["O", 0.8472, 0.6854, 0.6266], ["Y", 0.7757, 0.8345, 0.7549], ["N", 0.6845, 0.4906, 0.7978], ["Ta", 0.7332, 0.0125, 0.9364], ["O", 0.8426, 0.7697, 0.6764], ["O", 0.5289, 0.0783, 0.8503], ["O", 0.5295, 0.5098, 0.6275], ["N", 0.5576, 0.889, 0.8209], ["O", 0.1724, 0.7563, 0.6643], ["N", 0.2395, 0.8727, 0.8503], ["N", 0.6, 0.0033, 0.908], ["O", 0.6059, 0.3308, 0.8936], ["Ta", 0.7803, 0.4127, 0.6572], ["O", 0.9994, 0.0028, 0.6259], ["Y", 0.492, 0.4919, 0.7651], ["Y", 0.6719, 0.4847, 0.9354], ["O", 0.1175, 0.9606, 0.6724], ["O", 0.316, 0.1862, 0.7978], ["O", 0.2648, 0.2288, 0.6805]]}, "definitions": "The barrier for holes is the channel's valence edge less the insulator's, and that for electrons is the insulator's conduction edge less the channel's. By our own rule, the glass's valence edge passes over one filled level for every 20 anions, which in oxides usually puts it 0.2 to 0.7 eV under the highest, and with nitrogen can put it further. Its conduction edge passes over up to as many empty levels that are spread over fewer than ten atoms.", "run_times": ["r²SCAN and HSE06 on the channel's crystal (4 atoms): 11 s on 16 vCPUs (Intel Xeon).", "melt, quench and vibrations of the glass with PET-MAD, 6 runs (99 atoms): 1,079 to 2,086 s each on 4 vCPUs (AMD EPYC, Intel Xeon).", "r²SCAN relaxation of the glass in the DFT code, 6 runs (99 atoms): 281 to 701 s each on 16 vCPUs (Intel Xeon).", "levels of the glass in the DFT code, once with HSE06 and twice with dielectric-dependent PBE0, 6 runs (99 atoms): 292 to 492 s each on 16 vCPUs (Intel Xeon).", "melt and quench of the insulator on the channel with PET-MAD, 10 runs (284 atoms): 744 to 3,537 s each on 16 vCPUs (AMD EPYC, Intel Xeon).", "r²SCAN relaxation of the stack in the DFT code, 10 runs (374 atoms): 441 to 2,018 s each on 16 vCPUs (Intel Xeon)."]}